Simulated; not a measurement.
{"material": "amorphous Si₀.₈Al₀.₂O₁.₆₃N₀.₁₈ on 4H-SiC", "family": "amorphous insulators on GaN and silicon carbide", "design": {"channel": "4H-SiC", "host": "Si", "guest": "Al", "share": 0.2, "nitrogen": 0.1}, "what": "one periodic stack of amorphous Si₀.₈Al₀.₂O₁.₆₃N₀.₁₈ and 4H-SiC(0001), with two interfaces", "formula": "Al8C120H24N8O76Si152", "method": "Quenched from the melt with the learned potential PET-MAD, and partly relaxed in r²SCAN with the channel's inner planes held. The barriers use this stack's line-up, HSE06 edges for the channel, and dielectric-dependent PBE0 edges for the vibrating glass. The channel is two mirrored halves, whose backs are capped with hydrogen and face each other across a gap.", "check_against_measurements": {"summary": "Barriers for holes were compared with 18 photoemission values from three groups, mostly of simple oxides on GaN. A change of insulator within one group's values was 0.63 eV off, against 1.03 eV for predicting no change, but among the metal oxides alone it was hardly better than predicting no change. Barriers for electrons failed the same check (1.6 eV off, no better than no change), and oxynitrides, the interface's own dipole and the other properties are unchecked.", "properties": {"barrier for holes": {"bar": "missed, with an error in a change of 0.63 eV, where 0.5 was allowed and predicting no change gives 1.03", "least_change_taken_as_resolved": "0.65 eV"}}, "failed": {"barrier for electrons": "an error in a change of 1.63 eV, against a bar of 0.50 and 1.60 for predicting no change"}}, "known_limit": "Against 12 measured cases on GaN and SiC, ten of this method's conduction edges were within about 0.8 eV, as often high as low. MgO's was about 3 eV too low, and that of an oxide of Al and Ti 1.5 eV too high. So a change in the barrier for electrons between insulators was no better than predicting none.", "caveats": ["By our own rule, a cell is partly crystallised if its cations' strongest Bragg peak is over half a perfect crystal's. Glassy ones have 0.15 to 0.4 of it, and some lie between.", "The hybrid's gaps of these glasses can miss those of real films by about 2 eV either way. Silica's is 9.9 eV against a measured 8.9 (Afanas'ev and Stesmans, 2000), and MgO's barriers on GaN are 2.3 eV for holes and 0.1 for electrons, against a measured 1.2 and 2.8 (Supardan and colleagues, 2019)."], "against_photoemission": "This very pair wasn't compared. In the check's SiO₂ on 4H-SiC, the insulator's conduction edge over the channel's valence edge is 0.13 eV above one group's measured value, and the barrier for holes is 0.88 eV above one group's measured value. Nitrogen moves the valence edge, and this design may miss by another amount.", "quench_ps": 13.8, "partly_crystallised": false, "strongest_bragg_peak_of_the_cations": 0.221, "barriers_ev": {"electrons": 2.333, "holes": 2.752}, "r2scan_gap_at_one_k_point_ev": 2.274, "largest_force_left_ev_angstrom": 0.089, "structure_from_learned_potential": {"lattice_angstrom": [[9.228, 5.328, 0.0], [-9.228, 5.328, 0.0], [0.0, 0.0, 46.871]], "sites_fractional": [["Si", 0.9984, 0.5106, 0.5874], ["Si", 0.1745, 0.8467, 0.5838], ["Si", 0.0006, 0.0101, 0.5857], ["Si", 0.166, 0.3398, 0.5825], ["Si", 0.3352, 0.6697, 0.5841], ["Si", 0.3349, 0.1742, 0.5829], ["Si", 0.4914, 0.5002, 0.5799], ["Si", 0.6569, 0.8305, 0.5853], ["Si", 0.5039, 0.0076, 0.5859], ["Si", 0.661, 0.3446, 0.5856], ["Si", 0.8337, 0.6766, 0.5864], ["Si", 0.8353, 0.1749, 0.5853], ["C", 0.167, 0.6726, 0.5729], ["C", 0.3394, 0.0094, 0.5705], ["C", 0.1659, 0.1711, 0.5705], ["C", 0.329, 0.5043, 0.5686], ["C", 0.4983, 0.8388, 0.571], ["C", 0.4987, 0.3381, 0.5689], ["C", 0.6649, 0.6687, 0.5713], ["C", 0.8286, 0.0015, 0.5727], ["C", 0.6688, 0.1773, 0.5731], ["C", 0.8324, 0.508, 0.5731], ["C", 0.0016, 0.8415, 0.5727], ["C", 0.9988, 0.3428, 0.5715], ["Si", 0.1664, 0.6671, 0.5316], ["Si", 0.3348, 0.0015, 0.5307], ["Si", 0.1662, 0.1668, 0.5306], ["Si", 0.3321, 0.5005, 0.5295], ["Si", 0.4998, 0.8346, 0.531], ["Si", 0.5, 0.3336, 0.5297], ["Si", 0.6672, 0.6673, 0.5308], ["Si", 0.8321, 1.0, 0.5316], ["Si", 0.6672, 0.1688, 0.5317], ["Si", 0.8332, 0.5012, 0.5318], ["Si", 0.0001, 0.835, 0.5315], ["Si", 0.9993, 0.3355, 0.5312], ["C", 0.1667, 0.5, 0.5176], ["C", 0.3333, 0.8333, 0.5176], ["C", 0.1667, 1.0, 0.5176], ["C", 0.3333, 0.3333, 0.5176], ["C", 0.5, 0.6667, 0.5176], ["C", 0.5, 0.1667, 0.5176], ["C", 0.6667, 0.5, 0.5176], ["C", 0.8333, 0.8333, 0.5176], ["C", 0.6667, 1.0, 0.5176], ["C", 0.8333, 0.3333, 0.5176], ["C", 0.0, 0.6667, 0.5176], ["C", 0.0, 0.1667, 0.5176], ["Si", 0.1667, 0.5, 0.4772], ["Si", 0.3333, 0.8333, 0.4772], ["Si", 0.1667, 1.0, 0.4772], ["Si", 0.3333, 0.3333, 0.4772], ["Si", 0.5, 0.6667, 0.4772], ["Si", 0.5, 0.1667, 0.4772], ["Si", 0.6667, 0.5, 0.4772], ["Si", 0.8333, 0.8333, 0.4772], ["Si", 0.6667, 1.0, 0.4772], ["Si", 0.8333, 0.3333, 0.4772], ["Si", 0.0, 0.6667, 0.4772], ["Si", 0.0, 0.1667, 0.4772], ["C", 0.1667, 0.6667, 0.4638], ["C", 0.3333, 0.0, 0.4638], ["C", 0.1667, 0.1667, 0.4638], ["C", 0.3333, 0.5, 0.4638], ["C", 0.5, 0.8333, 0.4638], ["C", 0.5, 0.3333, 0.4638], ["C", 0.6667, 0.6667, 0.4638], ["C", 0.8333, 0.0, 0.4638], ["C", 0.6667, 0.1667, 0.4638], ["C", 0.8333, 0.5, 0.4638], ["C", 0.0, 0.8333, 0.4638], ["C", 0.0, 0.3333, 0.4638], ["Si", 0.1667, 0.6667, 0.4235], ["Si", 0.3333, 0.0, 0.4235], ["Si", 0.1667, 0.1667, 0.4235], ["Si", 0.3333, 0.5, 0.4235], ["Si", 0.5, 0.8333, 0.4235], ["Si", 0.5, 0.3333, 0.4235], ["Si", 0.6667, 0.6667, 0.4235], ["Si", 0.8333, 0.0, 0.4235], ["Si", 0.6667, 0.1667, 0.4235], ["Si", 0.8333, 0.5, 0.4235], ["Si", 0.0, 0.8333, 0.4235], ["Si", 0.0, 0.3333, 0.4235], ["C", 1.0, 0.5, 0.4102], ["C", 0.1667, 0.8333, 0.4102], ["C", 0.0, 0.0, 0.4102], ["C", 0.1667, 0.3333, 0.4102], ["C", 0.3333, 0.6667, 0.4102], ["C", 0.3333, 0.1667, 0.4102], ["C", 0.5, 0.5, 0.4102], ["C", 0.6667, 0.8333, 0.4102], ["C", 0.5, 1.0, 0.4102], ["C", 0.6667, 0.3333, 0.4102], ["C", 0.8333, 0.6667, 0.4102], ["C", 0.8333, 0.1667, 0.4102], ["Si", 1.0, 0.5, 0.3698], ["Si", 0.1667, 0.8333, 0.3698], ["Si", 0.0, 0.0, 0.3698], ["Si", 0.1667, 0.3333, 0.3698], ["Si", 0.3333, 0.6667, 0.3698], ["Si", 0.3333, 0.1667, 0.3698], ["Si", 0.5, 0.5, 0.3698], ["Si", 0.6667, 0.8333, 0.3698], ["Si", 0.5, 1.0, 0.3698], ["Si", 0.6667, 0.3333, 0.3698], ["Si", 0.8333, 0.6667, 0.3698], ["Si", 0.8333, 0.1667, 0.3698], ["C", 0.1667, 0.6667, 0.3563], ["C", 0.3333, 0.0, 0.3563], ["C", 0.1667, 0.1667, 0.3563], ["C", 0.3333, 0.5, 0.3563], ["C", 0.5, 0.8333, 0.3563], ["C", 0.5, 0.3333, 0.3563], ["C", 0.6667, 0.6667, 0.3563], ["C", 0.8333, 0.0, 0.3563], ["C", 0.6667, 0.1667, 0.3563], ["C", 0.8333, 0.5, 0.3563], ["C", 0.0, 0.8333, 0.3563], ["C", 0.0, 0.3333, 0.3563], ["H", 0.1667, 0.6667, 0.3335], ["H", 0.3333, 0.0, 0.3335], ["H", 0.1667, 0.1667, 0.3335], ["H", 0.3333, 0.5, 0.3335], ["H", 0.5, 0.8333, 0.3335], ["H", 0.5, 0.3333, 0.3335], ["H", 0.6667, 0.6667, 0.3335], ["H", 0.8333, 0.0, 0.3335], ["H", 0.6667, 0.1667, 0.3335], ["H", 0.8333, 0.5, 0.3335], ["H", 0.0, 0.8333, 0.3335], ["H", 0.0, 0.3333, 0.3335], ["Si", 0.9991, 0.4995, 0.9991], ["Si", 0.1712, 0.8384, 0.9994], ["Si", 0.0032, 0.0017, 0.0006], ["Si", 0.166, 0.331, 0.999], ["Si", 0.3399, 0.6741, 0.9992], ["Si", 0.3314, 0.1647, 0.9989], ["Si", 0.5025, 0.4997, 0.0063], ["Si", 0.6689, 0.8372, 0.0006], ["Si", 0.5037, 0.0013, 0.0006], ["Si", 0.6682, 0.3275, 0.9977], ["Si", 0.8426, 0.6661, 0.9984], ["Si", 0.8376, 0.1667, 0.9994], ["C", 0.1693, 0.668, 0.012], ["C", 0.3378, 0.0028, 0.0137], ["C", 0.1685, 0.168, 0.0141], ["C", 0.3349, 0.5018, 0.0118], ["C", 0.5028, 0.8345, 0.0149], ["C", 0.5015, 0.332, 0.0121], ["C", 0.6719, 0.6679, 0.0116], ["C", 0.8359, 0.9996, 0.0138], ["C", 0.6706, 0.1663, 0.0133], ["C", 0.832, 0.4976, 0.0129], ["C", 0.0018, 0.834, 0.0134], ["C", 0.0026, 0.3355, 0.0132], ["Si", 0.1672, 0.6672, 0.053], ["Si", 0.3338, 0.0002, 0.0536], ["Si", 0.1665, 0.1664, 0.0537], ["Si", 0.3326, 0.5001, 0.0538], ["Si", 0.5002, 0.8341, 0.0542], ["Si", 0.5002, 0.3323, 0.0538], ["Si", 0.6685, 0.6675, 0.0539], ["Si", 0.8338, 0.0004, 0.0538], ["Si", 0.6679, 0.1669, 0.0534], ["Si", 0.8332, 0.4992, 0.0532], ["Si", 0.0005, 0.8334, 0.0535], ["Si", 1.0, 0.3335, 0.0533], ["C", 0.1667, 0.5, 0.067], ["C", 0.3333, 0.8333, 0.067], ["C", 0.1667, 1.0, 0.067], ["C", 0.3333, 0.3333, 0.067], ["C", 0.5, 0.6667, 0.067], ["C", 0.5, 0.1667, 0.067], ["C", 0.6667, 0.5, 0.067], ["C", 0.8333, 0.8333, 0.067], ["C", 0.6667, 1.0, 0.067], ["C", 0.8333, 0.3333, 0.067], ["C", 0.0, 0.6667, 0.067], ["C", 0.0, 0.1667, 0.067], ["Si", 0.1667, 0.5, 0.1074], ["Si", 0.3333, 0.8333, 0.1074], ["Si", 0.1667, 1.0, 0.1074], ["Si", 0.3333, 0.3333, 0.1074], ["Si", 0.5, 0.6667, 0.1074], ["Si", 0.5, 0.1667, 0.1074], ["Si", 0.6667, 0.5, 0.1074], ["Si", 0.8333, 0.8333, 0.1074], ["Si", 0.6667, 1.0, 0.1074], ["Si", 0.8333, 0.3333, 0.1074], ["Si", 0.0, 0.6667, 0.1074], ["Si", 0.0, 0.1667, 0.1074], ["C", 0.1667, 0.6667, 0.1209], ["C", 0.3333, 0.0, 0.1209], ["C", 0.1667, 0.1667, 0.1209], ["C", 0.3333, 0.5, 0.1209], ["C", 0.5, 0.8333, 0.1209], ["C", 0.5, 0.3333, 0.1209], ["C", 0.6667, 0.6667, 0.1209], ["C", 0.8333, 0.0, 0.1209], ["C", 0.6667, 0.1667, 0.1209], ["C", 0.8333, 0.5, 0.1209], ["C", 0.0, 0.8333, 0.1209], ["C", 0.0, 0.3333, 0.1209], ["Si", 0.1667, 0.6667, 0.1612], ["Si", 0.3333, 0.0, 0.1612], ["Si", 0.1667, 0.1667, 0.1612], ["Si", 0.3333, 0.5, 0.1612], ["Si", 0.5, 0.8333, 0.1612], ["Si", 0.5, 0.3333, 0.1612], ["Si", 0.6667, 0.6667, 0.1612], ["Si", 0.8333, 0.0, 0.1612], ["Si", 0.6667, 0.1667, 0.1612], ["Si", 0.8333, 0.5, 0.1612], ["Si", 0.0, 0.8333, 0.1612], ["Si", 0.0, 0.3333, 0.1612], ["C", 1.0, 0.5, 0.1745], ["C", 0.1667, 0.8333, 0.1745], ["C", 0.0, 0.0, 0.1745], ["C", 0.1667, 0.3333, 0.1745], ["C", 0.3333, 0.6667, 0.1745], ["C", 0.3333, 0.1667, 0.1745], ["C", 0.5, 0.5, 0.1745], ["C", 0.6667, 0.8333, 0.1745], ["C", 0.5, 1.0, 0.1745], ["C", 0.6667, 0.3333, 0.1745], ["C", 0.8333, 0.6667, 0.1745], ["C", 0.8333, 0.1667, 0.1745], ["Si", 1.0, 0.5, 0.2149], ["Si", 0.1667, 0.8333, 0.2149], ["Si", 0.0, 0.0, 0.2149], ["Si", 0.1667, 0.3333, 0.2149], ["Si", 0.3333, 0.6667, 0.2149], ["Si", 0.3333, 0.1667, 0.2149], ["Si", 0.5, 0.5, 0.2149], ["Si", 0.6667, 0.8333, 0.2149], ["Si", 0.5, 1.0, 0.2149], ["Si", 0.6667, 0.3333, 0.2149], ["Si", 0.8333, 0.6667, 0.2149], ["Si", 0.8333, 0.1667, 0.2149], ["C", 0.1667, 0.6667, 0.2283], ["C", 0.3333, 0.0, 0.2283], ["C", 0.1667, 0.1667, 0.2283], ["C", 0.3333, 0.5, 0.2283], ["C", 0.5, 0.8333, 0.2283], ["C", 0.5, 0.3333, 0.2283], ["C", 0.6667, 0.6667, 0.2283], ["C", 0.8333, 0.0, 0.2283], ["C", 0.6667, 0.1667, 0.2283], ["C", 0.8333, 0.5, 0.2283], ["C", 0.0, 0.8333, 0.2283], ["C", 0.0, 0.3333, 0.2283], ["H", 0.1667, 0.6667, 0.2512], ["H", 0.3333, 0.0, 0.2512], ["H", 0.1667, 0.1667, 0.2512], ["H", 0.3333, 0.5, 0.2512], ["H", 0.5, 0.8333, 0.2512], ["H", 0.5, 0.3333, 0.2512], ["H", 0.6667, 0.6667, 0.2512], ["H", 0.8333, 0.0, 0.2512], ["H", 0.6667, 0.1667, 0.2512], ["H", 0.8333, 0.5, 0.2512], ["H", 0.0, 0.8333, 0.2512], ["H", 0.0, 0.3333, 0.2512], ["Si", 0.7788, 0.7883, 0.8316], ["O", 0.6923, 0.9627, 0.6644], ["O", 0.3167, 0.2572, 0.8806], ["O", 0.9289, 0.2562, 0.8636], ["O", 0.6038, 0.0815, 0.7433], ["Si", 0.3157, 0.7907, 0.743], ["O", 0.9041, 0.1567, 0.8118], ["Si", 0.4688, 0.2591, 0.8786], ["O", 0.0076, 0.0438, 0.6205], ["N", 0.5508, 0.1286, 0.6807], ["Si", 0.464, 0.0836, 0.7636], ["Si", 0.6254, 0.9288, 0.7448], ["O", 0.4721, 0.2337, 0.7644], ["O", 0.1562, 0.3725, 0.8269], ["O", 0.2062, 0.8814, 0.6174], ["O", 0.7737, 0.2114, 0.9121], ["Si", 0.7717, 0.5292, 0.7039], ["O", 0.3514, 0.6501, 0.6181], ["O", 0.0356, 0.4397, 0.9045], ["O", 0.0425, 0.2318, 0.6654], ["N", 0.7303, 0.3836, 0.7252], ["O", 0.0621, 0.6824, 0.9223], ["O", 0.6034, 0.5946, 0.6508], ["O", 0.4907, 0.5665, 0.8443], ["N", 0.6525, 0.8241, 0.8197], ["O", 0.0699, 0.7613, 0.6611], ["O", 0.3007, 0.7236, 0.7113], ["Si", 0.2243, 0.8872, 0.6511], ["Si", 0.129, 0.6114, 0.9011], ["Si", 0.2246, 0.3905, 0.7417], ["O", 0.3468, 0.8393, 0.6608], ["O", 0.9836, 0.5031, 0.9646], ["O", 0.6184, 0.5314, 0.7034], ["Al", 0.6751, 0.2905, 0.9267], ["O", 0.1834, 0.4327, 0.7715], ["O", 0.3859, 0.4092, 0.7952], ["Al", 0.4877, 0.4023, 0.7674], ["O", 0.672, 0.5216, 0.7708], ["O", 0.8544, 0.1595, 0.9654], ["Si", 0.9721, 0.2029, 0.6971], ["O", 0.3551, 0.2011, 0.6174], ["Si", 0.7647, 0.9126, 0.6887], ["N", 0.0667, 0.6957, 0.815], ["Si", 0.4791, 0.3519, 0.6331], ["O", 0.4652, 0.78, 0.8629], ["Si", 0.4586, 0.389, 0.7034], ["O", 0.1329, 0.0155, 0.9138], ["O", 0.3296, 0.9494, 0.7462], ["Si", 0.4129, 0.1613, 0.6811], ["Si", 0.057, 0.6286, 0.7851], ["O", 0.1002, 0.3097, 0.7194], ["Si", 0.3789, 0.052, 0.8257], ["O", 0.3708, 0.6996, 0.9647], ["Si", 0.9211, 0.5815, 0.9425], ["O", 0.1537, 0.3296, 0.6172], ["O", 0.0647, 0.1168, 0.8527], ["Si", 0.2755, 0.4625, 0.8026], ["O", 0.6465, 0.8679, 0.7148], ["O", 0.5094, 0.9847, 0.9658], ["O", 0.3181, 0.1545, 0.9649], ["O", 0.7935, 0.4769, 0.922], ["Al", 0.1737, 0.0031, 0.948], ["O", 0.4654, 0.8089, 0.7562], ["N", 0.434, 0.3248, 0.6676], ["O", 0.6518, 0.3026, 0.9642], ["Si", 0.9974, 0.5875, 0.6555], ["Si", 0.1466, 0.7763, 0.8451], ["O", 0.4031, 0.2182, 0.7129], ["Al", 0.0067, 0.1702, 0.9494], ["O", 0.9915, 0.5296, 0.6226], ["O", 0.621, 0.7888, 0.6192], ["O", 0.4513, 0.477, 0.6151], ["O", 0.3178, 0.895, 0.8403], ["O", 0.1741, 0.6777, 0.7603], ["Si", 0.9265, 0.2736, 0.898], ["O", 0.2344, 0.0649, 0.8158], ["O", 0.0146, 0.188, 0.9107], ["Si", 0.7911, 0.507, 0.7525], ["O", 0.3502, 0.6352, 0.8108], ["Si", 0.7762, 0.6686, 0.6538], ["O", 0.7594, 0.9745, 0.7648], ["O", 0.5162, 0.2087, 0.9064], ["O", 0.5419, 0.6354, 0.8975], ["O", 0.1702, 0.8569, 0.9655], ["Si", 0.0147, 0.1934, 0.6325], ["Al", 0.1422, 0.1432, 0.8915], ["Si", 0.4572, 0.7285, 0.896], ["O", 0.4718, 0.1776, 0.8484], ["O", 0.0173, 0.0176, 0.965], ["O", 0.2638, 0.0321, 0.6676], ["O", 0.9095, 0.4986, 0.7731], ["Al", 0.5597, 0.0043, 0.6557], ["O", 0.4097, 0.6368, 0.6677], ["Al", 0.6792, 0.2093, 0.7109], ["O", 0.5356, 0.8599, 0.9186], ["Si", 0.5162, 0.8469, 0.9526], ["O", 0.2924, 0.6439, 0.9064], ["O", 0.842, 0.2314, 0.6995], ["Si", 0.0804, 0.991, 0.8326], ["Si", 0.2916, 0.6812, 0.6779], ["O", 0.5192, 0.0141, 0.6201], ["O", 0.5947, 0.4286, 0.8737], ["O", 0.9167, 0.0348, 0.7031], ["Si", 0.4846, 0.7095, 0.8336], ["O", 0.8622, 0.6669, 0.9638], ["N", 0.3886, 0.4301, 0.7337], ["Si", 0.0108, 0.2311, 0.8378], ["O", 0.6313, 0.3678, 0.6198], ["O", 0.8654, 0.185, 0.6201], ["Al", 0.8045, 0.9817, 0.7997], ["O", 0.4659, 0.0441, 0.7972], ["O", 0.0788, 0.8788, 0.8559], ["Si", 0.5925, 0.5742, 0.8708], ["O", 0.8152, 0.8046, 0.6747], ["O", 0.6542, 0.8385, 0.9659], ["O", 0.1568, 0.3202, 0.9647], ["N", 0.924, 0.9068, 0.8136], ["O", 0.7592, 0.6975, 0.8596], ["O", 0.8724, 0.6452, 0.7292], ["N", 0.8289, 0.5494, 0.6692], ["Si", 0.4884, 0.6429, 0.6361], ["O", 0.125, 0.661, 0.869], ["O", 0.122, 0.5612, 0.6711], ["O", 0.8426, 0.6988, 0.6212]]}, "structure_after_r2scan": {"lattice_angstrom": [[9.228, 5.328, 0.0], [-9.228, 5.328, 0.0], [0.0, 0.0, 46.871]], "sites_fractional": [["Si", 0.9967, 0.5052, 0.5869], ["Si", 0.1725, 0.8422, 0.5841], ["Si", 0.9992, 0.0061, 0.5857], ["Si", 0.1639, 0.3357, 0.583], ["Si", 0.3328, 0.6661, 0.584], ["Si", 0.335, 0.172, 0.5839], ["Si", 0.4887, 0.4957, 0.5797], ["Si", 0.6555, 0.8245, 0.5856], ["Si", 0.5021, 0.0026, 0.586], ["Si", 0.6599, 0.3411, 0.5856], ["Si", 0.8324, 0.6712, 0.5861], ["Si", 0.833, 0.1703, 0.5855], ["C", 0.1652, 0.6692, 0.5728], ["C", 0.3375, 0.0058, 0.5711], ["C", 0.1656, 0.1682, 0.5709], ["C", 0.3266, 0.5009, 0.5686], ["C", 0.4976, 0.835, 0.5712], ["C", 0.4975, 0.3349, 0.5689], ["C", 0.6637, 0.6643, 0.5713], ["C", 0.8267, 0.9973, 0.5729], ["C", 0.6669, 0.1735, 0.5733], ["C", 0.8315, 0.504, 0.5728], ["C", 0.0002, 0.838, 0.5729], ["C", 0.997, 0.3385, 0.5716], ["Si", 0.1663, 0.6665, 0.5315], ["Si", 0.3346, 0.0013, 0.531], ["Si", 0.1665, 0.1664, 0.5309], ["Si", 0.3314, 0.4998, 0.5296], ["Si", 0.4997, 0.8339, 0.5311], ["Si", 0.4998, 0.333, 0.5298], ["Si", 0.6669, 0.6665, 0.5308], ["Si", 0.8315, 0.9989, 0.5317], ["Si", 0.6669, 0.1683, 0.5319], ["Si", 0.833, 0.5004, 0.5317], ["Si", 1.0, 0.8344, 0.5316], ["Si", 0.9991, 0.3348, 0.5312], ["C", 0.1667, 0.5, 0.5176], ["C", 0.3333, 0.8333, 0.5176], ["C", 0.1667, 1.0, 0.5176], ["C", 0.3333, 0.3333, 0.5176], ["C", 0.5, 0.6667, 0.5176], ["C", 0.5, 0.1667, 0.5176], ["C", 0.6667, 0.5, 0.5176], ["C", 0.8333, 0.8333, 0.5176], ["C", 0.6667, 1.0, 0.5176], ["C", 0.8333, 0.3333, 0.5176], ["C", 0.0, 0.6667, 0.5176], ["C", 0.0, 0.1667, 0.5176], ["Si", 0.1667, 0.5, 0.4772], ["Si", 0.3333, 0.8333, 0.4772], ["Si", 0.1667, 1.0, 0.4772], ["Si", 0.3333, 0.3333, 0.4772], ["Si", 0.5, 0.6667, 0.4772], ["Si", 0.5, 0.1667, 0.4772], ["Si", 0.6667, 0.5, 0.4772], ["Si", 0.8333, 0.8333, 0.4772], ["Si", 0.6667, 1.0, 0.4772], ["Si", 0.8333, 0.3333, 0.4772], ["Si", 0.0, 0.6667, 0.4772], ["Si", 0.0, 0.1667, 0.4772], ["C", 0.1667, 0.6667, 0.4638], ["C", 0.3333, 0.0, 0.4638], ["C", 0.1667, 0.1667, 0.4638], ["C", 0.3333, 0.5, 0.4638], ["C", 0.5, 0.8333, 0.4638], ["C", 0.5, 0.3333, 0.4638], ["C", 0.6667, 0.6667, 0.4638], ["C", 0.8333, 0.0, 0.4638], ["C", 0.6667, 0.1667, 0.4638], ["C", 0.8333, 0.5, 0.4638], ["C", 0.0, 0.8333, 0.4638], ["C", 0.0, 0.3333, 0.4638], ["Si", 0.1667, 0.6667, 0.4235], ["Si", 0.3333, 0.0, 0.4235], ["Si", 0.1667, 0.1667, 0.4235], ["Si", 0.3333, 0.5, 0.4235], ["Si", 0.5, 0.8333, 0.4235], ["Si", 0.5, 0.3333, 0.4235], ["Si", 0.6667, 0.6667, 0.4235], ["Si", 0.8333, 0.0, 0.4235], ["Si", 0.6667, 0.1667, 0.4235], ["Si", 0.8333, 0.5, 0.4235], ["Si", 0.0, 0.8333, 0.4235], ["Si", 0.0, 0.3333, 0.4235], ["C", 1.0, 0.5, 0.4102], ["C", 0.1667, 0.8333, 0.4102], ["C", 0.0, 0.0, 0.4102], ["C", 0.1667, 0.3333, 0.4102], ["C", 0.3333, 0.6667, 0.4102], ["C", 0.3333, 0.1667, 0.4102], ["C", 0.5, 0.5, 0.4102], ["C", 0.6667, 0.8333, 0.4102], ["C", 0.5, 1.0, 0.4102], ["C", 0.6667, 0.3333, 0.4102], ["C", 0.8333, 0.6667, 0.4102], ["C", 0.8333, 0.1667, 0.4102], ["Si", 1.0, 0.5, 0.3698], ["Si", 0.1667, 0.8333, 0.3698], ["Si", 0.0, 0.0, 0.3698], ["Si", 0.1667, 0.3333, 0.3698], ["Si", 0.3333, 0.6667, 0.3698], ["Si", 0.3333, 0.1667, 0.3698], ["Si", 0.5, 0.5, 0.3698], ["Si", 0.6667, 0.8333, 0.3698], ["Si", 0.5, 1.0, 0.3698], ["Si", 0.6667, 0.3333, 0.3698], ["Si", 0.8333, 0.6667, 0.3698], ["Si", 0.8333, 0.1667, 0.3698], ["C", 0.1667, 0.6667, 0.3563], ["C", 0.3333, 0.0, 0.3563], ["C", 0.1667, 0.1667, 0.3563], ["C", 0.3333, 0.5, 0.3563], ["C", 0.5, 0.8333, 0.3563], ["C", 0.5, 0.3333, 0.3563], ["C", 0.6667, 0.6667, 0.3563], ["C", 0.8333, 0.0, 0.3563], ["C", 0.6667, 0.1667, 0.3563], ["C", 0.8333, 0.5, 0.3563], ["C", 0.0, 0.8333, 0.3563], ["C", 0.0, 0.3333, 0.3563], ["H", 0.1667, 0.6667, 0.3335], ["H", 0.3333, 0.0, 0.3335], ["H", 0.1667, 0.1667, 0.3335], ["H", 0.3333, 0.5, 0.3335], ["H", 0.5, 0.8333, 0.3335], ["H", 0.5, 0.3333, 0.3335], ["H", 0.6667, 0.6667, 0.3335], ["H", 0.8333, 0.0, 0.3335], ["H", 0.6667, 0.1667, 0.3335], ["H", 0.8333, 0.5, 0.3335], ["H", 0.0, 0.8333, 0.3335], ["H", 0.0, 0.3333, 0.3335], ["Si", 0.9981, 0.4956, 0.9996], ["Si", 0.1705, 0.834, 0.9997], ["Si", 0.0026, 0.9981, 0.001], ["Si", 0.1654, 0.328, 0.9993], ["Si", 0.3387, 0.6701, 0.9996], ["Si", 0.3304, 0.161, 0.9989], ["Si", 0.5019, 0.4971, 0.0059], ["Si", 0.6685, 0.8339, 0.0008], ["Si", 0.5033, 0.9977, 0.0002], ["Si", 0.667, 0.324, 0.998], ["Si", 0.842, 0.6621, 0.9983], ["Si", 0.8373, 0.164, 0.9996], ["C", 0.1684, 0.6644, 0.0122], ["C", 0.3377, 0.9995, 0.0135], ["C", 0.1681, 0.1652, 0.0142], ["C", 0.3343, 0.4987, 0.0121], ["C", 0.5023, 0.8317, 0.0148], ["C", 0.5005, 0.3293, 0.0121], ["C", 0.672, 0.6652, 0.0115], ["C", 0.8354, 0.9967, 0.0138], ["C", 0.6697, 0.1629, 0.0132], ["C", 0.8312, 0.4944, 0.0131], ["C", 0.0011, 0.8307, 0.0134], ["C", 0.0022, 0.3328, 0.0135], ["Si", 0.1671, 0.6667, 0.053], ["Si", 0.3339, 0.9998, 0.0534], ["Si", 0.1664, 0.1659, 0.0537], ["Si", 0.3325, 0.4995, 0.0539], ["Si", 0.5002, 0.8338, 0.0541], ["Si", 0.4999, 0.3319, 0.0537], ["Si", 0.6684, 0.6668, 0.0538], ["Si", 0.8336, 0.9998, 0.0537], ["Si", 0.6678, 0.1662, 0.0533], ["Si", 0.8329, 0.4986, 0.0532], ["Si", 0.0002, 0.8327, 0.0534], ["Si", 0.9998, 0.333, 0.0534], ["C", 0.1667, 0.5, 0.067], ["C", 0.3333, 0.8333, 0.067], ["C", 0.1667, 1.0, 0.067], ["C", 0.3333, 0.3333, 0.067], ["C", 0.5, 0.6667, 0.067], ["C", 0.5, 0.1667, 0.067], ["C", 0.6667, 0.5, 0.067], ["C", 0.8333, 0.8333, 0.067], ["C", 0.6667, 1.0, 0.067], ["C", 0.8333, 0.3333, 0.067], ["C", 0.0, 0.6667, 0.067], ["C", 0.0, 0.1667, 0.067], ["Si", 0.1667, 0.5, 0.1074], ["Si", 0.3333, 0.8333, 0.1074], ["Si", 0.1667, 1.0, 0.1074], ["Si", 0.3333, 0.3333, 0.1074], ["Si", 0.5, 0.6667, 0.1074], ["Si", 0.5, 0.1667, 0.1074], ["Si", 0.6667, 0.5, 0.1074], ["Si", 0.8333, 0.8333, 0.1074], ["Si", 0.6667, 1.0, 0.1074], ["Si", 0.8333, 0.3333, 0.1074], ["Si", 0.0, 0.6667, 0.1074], ["Si", 0.0, 0.1667, 0.1074], ["C", 0.1667, 0.6667, 0.1209], ["C", 0.3333, 0.0, 0.1209], ["C", 0.1667, 0.1667, 0.1209], ["C", 0.3333, 0.5, 0.1209], ["C", 0.5, 0.8333, 0.1209], ["C", 0.5, 0.3333, 0.1209], ["C", 0.6667, 0.6667, 0.1209], ["C", 0.8333, 0.0, 0.1209], ["C", 0.6667, 0.1667, 0.1209], ["C", 0.8333, 0.5, 0.1209], ["C", 0.0, 0.8333, 0.1209], ["C", 0.0, 0.3333, 0.1209], ["Si", 0.1667, 0.6667, 0.1612], ["Si", 0.3333, 0.0, 0.1612], ["Si", 0.1667, 0.1667, 0.1612], ["Si", 0.3333, 0.5, 0.1612], ["Si", 0.5, 0.8333, 0.1612], ["Si", 0.5, 0.3333, 0.1612], ["Si", 0.6667, 0.6667, 0.1612], ["Si", 0.8333, 0.0, 0.1612], ["Si", 0.6667, 0.1667, 0.1612], ["Si", 0.8333, 0.5, 0.1612], ["Si", 0.0, 0.8333, 0.1612], ["Si", 0.0, 0.3333, 0.1612], ["C", 1.0, 0.5, 0.1745], ["C", 0.1667, 0.8333, 0.1745], ["C", 0.0, 0.0, 0.1745], ["C", 0.1667, 0.3333, 0.1745], ["C", 0.3333, 0.6667, 0.1745], ["C", 0.3333, 0.1667, 0.1745], ["C", 0.5, 0.5, 0.1745], ["C", 0.6667, 0.8333, 0.1745], ["C", 0.5, 1.0, 0.1745], ["C", 0.6667, 0.3333, 0.1745], ["C", 0.8333, 0.6667, 0.1745], ["C", 0.8333, 0.1667, 0.1745], ["Si", 1.0, 0.5, 0.2149], ["Si", 0.1667, 0.8333, 0.2149], ["Si", 0.0, 0.0, 0.2149], ["Si", 0.1667, 0.3333, 0.2149], ["Si", 0.3333, 0.6667, 0.2149], ["Si", 0.3333, 0.1667, 0.2149], ["Si", 0.5, 0.5, 0.2149], ["Si", 0.6667, 0.8333, 0.2149], ["Si", 0.5, 1.0, 0.2149], ["Si", 0.6667, 0.3333, 0.2149], ["Si", 0.8333, 0.6667, 0.2149], ["Si", 0.8333, 0.1667, 0.2149], ["C", 0.1667, 0.6667, 0.2283], ["C", 0.3333, 0.0, 0.2283], ["C", 0.1667, 0.1667, 0.2283], ["C", 0.3333, 0.5, 0.2283], ["C", 0.5, 0.8333, 0.2283], ["C", 0.5, 0.3333, 0.2283], ["C", 0.6667, 0.6667, 0.2283], ["C", 0.8333, 0.0, 0.2283], ["C", 0.6667, 0.1667, 0.2283], ["C", 0.8333, 0.5, 0.2283], ["C", 0.0, 0.8333, 0.2283], ["C", 0.0, 0.3333, 0.2283], ["H", 0.1667, 0.6667, 0.2512], ["H", 0.3333, 0.0, 0.2512], ["H", 0.1667, 0.1667, 0.2512], ["H", 0.3333, 0.5, 0.2512], ["H", 0.5, 0.8333, 0.2512], ["H", 0.5, 0.3333, 0.2512], ["H", 0.6667, 0.6667, 0.2512], ["H", 0.8333, 0.0, 0.2512], ["H", 0.6667, 0.1667, 0.2512], ["H", 0.8333, 0.5, 0.2512], ["H", 0.0, 0.8333, 0.2512], ["H", 0.0, 0.3333, 0.2512], ["Si", 0.7699, 0.754, 0.8315], ["O", 0.686, 0.9446, 0.6645], ["O", 0.3084, 0.2309, 0.8812], ["O", 0.9248, 0.2321, 0.8643], ["O", 0.5957, 0.0548, 0.744], ["Si", 0.3107, 0.7638, 0.7433], ["O", 0.89, 0.1211, 0.8134], ["Si", 0.4594, 0.2298, 0.8797], ["O", 0.0047, 0.0369, 0.6207], ["N", 0.5461, 0.11, 0.6806], ["Si", 0.4565, 0.0551, 0.7645], ["Si", 0.6191, 0.9036, 0.745], ["O", 0.4657, 0.2056, 0.7649], ["O", 0.1479, 0.3357, 0.8275], ["O", 0.2008, 0.8689, 0.618], ["O", 0.7675, 0.1933, 0.9125], ["Si", 0.7667, 0.5091, 0.704], ["O", 0.3479, 0.6453, 0.6181], ["O", 0.0309, 0.4163, 0.9061], ["O", 0.0326, 0.2175, 0.6658], ["N", 0.7214, 0.3605, 0.7246], ["O", 0.0611, 0.6642, 0.9221], ["O", 0.5949, 0.5614, 0.6488], ["O", 0.4803, 0.5336, 0.8454], ["N", 0.6426, 0.787, 0.8193], ["O", 0.0668, 0.7437, 0.662], ["O", 0.2973, 0.7009, 0.7112], ["Si", 0.2194, 0.8707, 0.6514], ["Si", 0.1249, 0.5874, 0.9017], ["Si", 0.2189, 0.3601, 0.7424], ["O", 0.3422, 0.8226, 0.6611], ["O", 0.9806, 0.4931, 0.9652], ["O", 0.6146, 0.5134, 0.7036], ["Al", 0.6715, 0.2754, 0.9275], ["O", 0.1736, 0.3956, 0.7725], ["O", 0.3797, 0.3772, 0.796], ["Al", 0.4827, 0.3744, 0.7681], ["O", 0.6671, 0.4933, 0.7714], ["O", 0.855, 0.1561, 0.9657], ["Si", 0.9653, 0.177, 0.6976], ["O", 0.3613, 0.2018, 0.6181], ["Si", 0.7563, 0.8898, 0.6882], ["N", 0.0557, 0.6608, 0.8151], ["Si", 0.4858, 0.3569, 0.6344], ["O", 0.4604, 0.7516, 0.863], ["Si", 0.4556, 0.3685, 0.7041], ["O", 0.1266, 0.9912, 0.9141], ["O", 0.3213, 0.9203, 0.7474], ["Si", 0.4091, 0.1443, 0.6808], ["Si", 0.0501, 0.5979, 0.7848], ["O", 0.0954, 0.2788, 0.72], ["Si", 0.3699, 0.0211, 0.8268], ["O", 0.3693, 0.6925, 0.965], ["Si", 0.9189, 0.5694, 0.9427], ["O", 0.1481, 0.3231, 0.6178], ["O", 0.0526, 0.0829, 0.8539], ["Si", 0.2672, 0.4277, 0.8035], ["O", 0.6412, 0.8459, 0.7148], ["O", 0.5089, 0.9772, 0.9653], ["O", 0.314, 0.1467, 0.9649], ["O", 0.7908, 0.4621, 0.9223], ["Al", 0.1712, 0.993, 0.9485], ["O", 0.4599, 0.7814, 0.7565], ["N", 0.4292, 0.3082, 0.6684], ["O", 0.649, 0.2952, 0.9646], ["Si", 0.9946, 0.5711, 0.6554], ["Si", 0.1374, 0.7424, 0.8451], ["O", 0.4001, 0.197, 0.7131], ["Al", 0.0065, 0.1642, 0.9502], ["O", 0.9894, 0.5187, 0.6223], ["O", 0.6183, 0.7737, 0.6195], ["O", 0.4387, 0.4674, 0.6147], ["O", 0.3081, 0.862, 0.8405], ["O", 0.1704, 0.6465, 0.7605], ["Si", 0.9205, 0.252, 0.8986], ["O", 0.2259, 0.035, 0.8172], ["O", 0.01, 0.1678, 0.9114], ["Si", 0.7851, 0.4806, 0.7523], ["O", 0.3392, 0.5998, 0.8117], ["Si", 0.7697, 0.6449, 0.653], ["O", 0.7517, 0.9467, 0.7653], ["O", 0.5084, 0.1857, 0.9083], ["O", 0.5369, 0.61, 0.8982], ["O", 0.1685, 0.8479, 0.9658], ["Si", 0.0096, 0.1851, 0.6325], ["Al", 0.1336, 0.1184, 0.8921], ["Si", 0.4527, 0.7042, 0.8963], ["O", 0.4612, 0.1431, 0.8503], ["O", 0.0164, 0.0116, 0.9653], ["O", 0.2583, 0.0146, 0.6681], ["O", 0.9035, 0.4687, 0.7723], ["Al", 0.5559, 0.9888, 0.6554], ["O", 0.4081, 0.6199, 0.6671], ["Al", 0.6699, 0.1842, 0.7112], ["O", 0.5303, 0.8393, 0.9183], ["Si", 0.5141, 0.8375, 0.9524], ["O", 0.2882, 0.6192, 0.9069], ["O", 0.8337, 0.2008, 0.7027], ["Si", 0.071, 0.958, 0.8337], ["Si", 0.2887, 0.6636, 0.6774], ["O", 0.5161, 0.0029, 0.6202], ["O", 0.5866, 0.3986, 0.8744], ["O", 0.9129, 0.0079, 0.7017], ["Si", 0.4756, 0.6763, 0.834], ["O", 0.8614, 0.6574, 0.9636], ["N", 0.3849, 0.4063, 0.7348], ["Si", 0.0003, 0.1977, 0.8387], ["O", 0.6338, 0.3666, 0.6197], ["O", 0.8607, 0.1777, 0.6204], ["Al", 0.7951, 0.9481, 0.8001], ["O", 0.4585, 0.017, 0.7982], ["O", 0.0697, 0.8442, 0.8564], ["Si", 0.5842, 0.5441, 0.8717], ["O", 0.7971, 0.7751, 0.6743], ["O", 0.6533, 0.833, 0.966], ["O", 0.1557, 0.3155, 0.965], ["N", 0.916, 0.8749, 0.8143], ["O", 0.75, 0.6647, 0.8597], ["O", 0.8678, 0.6214, 0.7297], ["N", 0.8258, 0.5306, 0.6692], ["Si", 0.4808, 0.6284, 0.6348], ["O", 0.1181, 0.628, 0.8689], ["O", 0.119, 0.5433, 0.6707], ["O", 0.8416, 0.6876, 0.6212]]}, "definitions": "The barrier for holes is the channel's valence edge less the insulator's, and that for electrons is the insulator's conduction edge less the channel's. By our own rule, the glass's valence edge passes over one filled level for every 20 anions, which in oxides usually puts it 0.2 to 0.7 eV under the highest, and with nitrogen can put it further. Its conduction edge passes over up to as many empty levels that are spread over fewer than ten atoms.", "run_times": ["r²SCAN and HSE06 on the channel's crystal (8 atoms): 8 s on 16 vCPUs (Intel Xeon).", "melt, quench and vibrations of the glass with PET-MAD, 6 runs (118 atoms): 1,769 to 3,896 s each on 4 vCPUs (AMD EPYC).", "r²SCAN relaxation of the glass in the DFT code, 6 runs (118 atoms): 90 to 330 s each on 16 vCPUs (AMD EPYC, Intel Xeon).", "levels of the glass in the DFT code, once with HSE06 and twice with dielectric-dependent PBE0, 6 runs (118 atoms): 316 to 517 s each on 16 vCPUs (AMD EPYC, Intel Xeon).", "melt and quench of the insulator on the channel with PET-MAD, 10 runs (292 atoms): 755 to 5,074 s each on 16 vCPUs (AMD EPYC, Intel Xeon).", "r²SCAN relaxation of the stack in the DFT code, 10 runs (388 atoms): 154 to 394 s each on 16 vCPUs (AMD EPYC, Intel Xeon)."]}